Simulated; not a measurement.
{"formula": "Ca2Mg3Cu2Ga", "space_group": "Cm", "property": "orbital make-up of the electronic states", "method": {"name": "r²SCAN, with Löwdin's projections of the states", "program": "our DFT code", "known_error": "In our tests on 61 crystals, our DFT code and VASP agreed within 0.05 eV on a centre and 1 point on a share nine times in ten, but another choice of orbitals often changes a share by 10 to 60% of itself, and typically moves a centre by 0.1 eV, or by 0.3 for an early metal's d and 0.7 for a metal's p."}, "notes": ["Our DFT code projects the states on free atoms' orbitals, made orthogonal by Löwdin's method, and our own script averages over energy, so counts and shares are approximate.", "A shell's centre is the mean energy of the middle 80% of its filled states, over all its element's atoms, and its marks are the means around their 10% and 90% points. Its count includes its share of the bonds, so a formally empty shell has one too.", "Energies are from the Fermi level, and states are counted down to −12 eV, or −17 for Ga 4s and Ga 4p. A shell may have gaps between its marks, so its centre is a mean and needn't be a level. Weight in a distant band can pull a mark far out, and the centre too.", "Densities of states are of both spins, and are converged to about 5%, except beside narrow peaks and in dips. Those at the Fermi level are averaged over about 0.1 eV, so beside a steep edge they take in its tail.", "The empty d shell of Ca is projected on for the shares, and not for the counts.", "The d shell of Ca is wide enough to take in part of the neighbours' states, so its weight at the Fermi level can be too high."], "caution": "Some of these results are doubtful; see the notes after them.", "values": {"filled_shells": {"Cu 3d": {"electrons_per_atom": 9.8, "centre_eV": -3.15, "lower_mark_eV": -3.7, "upper_mark_eV": -2.5}, "Ga 4s": {"electrons_per_atom": 1.7, "centre_eV": -5.96, "lower_mark_eV": -7.4, "upper_mark_eV": -2.4}, "Ga 4p": {"electrons_per_atom": 3.5, "centre_eV": -1.75, "lower_mark_eV": -4.0, "upper_mark_eV": -0.4}}, "states_at_the_fermi_level_per_eV_per_atom": 0.34, "mean_states_per_eV_per_atom_in_ranges_from_the_fermi_level": {"−1.5 to 0 eV": 0.45, "−0.3 to 0 eV": 0.4, "0 to 0.3 eV": 0.37, "0 to 1.5 eV": 0.45}, "shares_at_the_fermi_level_percent": {"Ca 3d": 26, "Ga 4p": 21, "Cu 3d": 4, "Ga 4s": 1, "the rest": 47}, "states_at_the_fermi_level_per_eV_per_atom_of_its_element": {"Ca 3d": 0.36, "Cu 3d": 0.053, "Ga 4s": 0.033, "Ga 4p": 0.58}}, "structure": {"cell": {"a": 14.249, "b": 4.47, "c": 5.558, "beta": 99.08}, "sites": [["Ca", "2a", 0, 0, 0], ["Ca", "2a", 0.1739, 0, 0.6004], ["Mg", "2a", 0.2913, 0, 0.145], ["Mg", "2a", 0.5014, 0, 0.4633], ["Mg", "2a", 0.8531, 0, 0.4761], ["Cu", "2a", 0.3684, 0, 0.7505], ["Cu", "2a", 0.7946, 0, 0.9013], ["Ga", "2a", 0.6607, 0, 0.1383]], "relaxed_in": "r²SCAN", "starting_structure": "a calculated one from the Open Quantum Materials Database"}, "ground_state": {"method": "r²SCAN", "program": "our DFT code", "energy_above_hull_meV_per_atom": 85, "magnetic_order": "none"}, "notes_on_the_results": {"notes": ["Within 1.5 eV of the Fermi level the density of states, per eV and atom and averaged over about 0.1 eV, is highest (0.58) at +1.25 eV. Within 1.5 eV of the Fermi level it is lowest (0.34) at the Fermi level.", "The rest of the states lies in shells that aren't named, such as most elements' outer s, or in no orbital, as between the atoms. At the Fermi level it is so large that the named shells are a poor description. Most metals' empty p shells aren't projected on, so their neighbours' counts and shares take in part of that weight."]}, "run_times": {"this_property": ["Our DFT code, r²SCAN single point with density of states, 2 runs (8 atoms, 448 k-points, 3,072-point k-mesh for the density of states): 2.0 to 2.2 min each on 16 vCPUs (Intel Xeon).", "Of these, the runs added for the analysis of the shells (methods run: r²SCAN) used 36 vCPU-minutes.", "Of these, the runs added for the analysis of the Fermi level (methods run: r²SCAN) used 32 vCPU-minutes.", "A calculation may also rest on runs that weren't added for it."]}}